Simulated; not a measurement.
{"formula": "Rb2HfBrCl5", "space_group": "I4mm", "property": "spin–orbit splittings at the band edges", "method": {"name": "r²SCAN with spin–orbit coupling", "program": "dft", "known_error": "In our tests on 11 semiconductors with no atom heavier than tellurium, r²SCAN's split-off energies were typically 5% under the measured ones (in Carrier and Wei, arXiv:cond-mat/0403409), while its gaps are usually too narrow, and its spin splittings have had only one test against measurement (Sakano et al., arXiv:1205.3005)."}, "notes": ["The bands, and so the gap, were made self-consistent with spin–orbit coupling, with no atom moved.", "The remaining notes are on the crystal's structure and ground state.", "The gap of a halide in r²SCAN+rVV10 is typically 25 to 35% too narrow, by our tests.", "With spin–orbit coupling a gap in r²SCAN+rVV10 is usually too narrow, so it needn't be nearer the real one than the gap without."], "caution": "Some of these results are doubtful; see the notes after them.", "structure": {"cell": {"a": 7.145, "c": 10.189}, "sites": [["Rb", "4b", 0, 0.5, 0], ["Hf", "2a", 0, 0, 0.2483], ["Br", "2a", 0, 0, 0.5051], ["Cl", "2a", 0, 0, 0.0083], ["Cl", "8c", 0.242, 0.242, 0.2512]], "relaxed_in": "r²SCAN+rVV10", "starting_structure": "a calculated one from the Alexandria database"}, "values": {"r²SCAN_gap_without_the_coupling_eV": 4.07, "r²SCAN_gap_with_the_coupling_eV": 3.88, "valence_top_at": "Γ", "conduction_bottom_at": "Γ", "valence_spin_splitting_meV": 0, "valence_spin_splitting_coefficient_α_eV_Å": "under 0.05", "conduction_split_off_energy_eV": 0.28, "conduction_spin_splitting_meV": 0, "conduction_spin_splitting_coefficient_α_eV_Å": "under 0.05"}, "ground_state": {"method": "r²SCAN+rVV10", "program": "dft", "energy_above_hull_meV_per_atom": 3, "magnetic_order": "none"}, "notes_on_the_results": {"notes": ["Without the coupling, the valence edge at Γ has three levels within 325 meV. With it, the second pair of levels there lies 152 meV lower than the first, and the third 463 meV lower. The closest fit to one threefold level has a split-off energy of 254 meV. That doesn't count as a value, since levels so far apart may be unrelated, and fit by chance.", "Without the coupling, the conduction edge at Γ has three levels within 78 meV. With it, the second pair of levels there lies 48 meV higher than the first, and the third 315 meV higher. That fits one threefold level which the crystal field has split, with a split-off energy of 283 meV, though the levels' orbitals weren't examined.", "Spins at the valence edge: the band's two branches lie within 1 meV of each other. Near Γ they have no splitting that is linear in k, or one with a coefficient under 0.05 eV Å. The fit gives about 0.005, which is too small to be resolved here.", "Spins at the conduction edge: the band's two branches lie within 1 meV of each other. Near Γ they have no splitting that is linear in k, or one with a coefficient under 0.05 eV Å. The fit gives about 0.023, which is too small to be resolved here."]}, "run_times": {"this_property": ["r²SCAN single point, 2 runs (9 atoms): 9 s (75 k-points) and 25 s (144 k-points) on 4 vCPUs (Intel Xeon).", "r²SCAN single point with band energies, 2 runs (9 atoms, 75 k-points): 7 s (bands at 3 k-points) and 35 s (bands at 42 k-points) on 4 vCPUs.", "r²SCAN+SOC single point with band energies (9 atoms, 75 k-points, with a search for the band edges over many further k-points): 34 s on 16 vCPUs (Intel Xeon).", "Together these used 14 vCPU-minutes."]}}